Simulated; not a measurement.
{"series": "NH₂ on the dangling bonds in a stack of Si₄O₅N₂ on Si(001)", "what_changes": "the site", "about": "These values are gathered from the members' own records, and the series may have further members that aren't given here. A pair of members is compared in the methods that have both. The methods disagree on it if two put it in opposite orders, each by more than any stated margin, and it's otherwise too close to tell if one is within that margin. Signs are counted likewise. A percentage is null where the mean size is within the margin. Agreement between methods doesn't show that they're right.", "quantities": [{"quantity": "the binding energy against the free atoms or radicals, in eV, with the Fermi level at mid-gap in Si", "methods_and_checks": ["Plane-wave PAW DFT, with waves that fade out about a cutoff of 510 eV and end at 561, the one k-point (¼, ¼, ¼) and 0.01 eV of Gaussian smearing. The meta-GGA r²SCAN and the screened hybrid HSE06 each relaxed all the atoms, at a fixed lattice. The learned potential PET-MAD proposed the forms. Each defect is in its lowest held charge, and a group such as OH is whole unless a note says otherwise. A layer's band edges are calculated apart, in the same functional on a k-mesh, and lined up by the potential at its inner atoms. They are the bulk material's, and lack a thin layer's confinement, though a monolayer's are those of the lone sheet. A crystal's have r²SCAN's shift from spin–orbit coupling, which nothing else has, and a glass's lie in the tails of its bands. Against 10 measured activation energies of H₂'s reaction with dangling bonds and of the H's loss, with zero-point terms, HSE06 was 0.35 eV off on average (16% of their size). That missed our marks, but beat predicting no change between like cases. The others' mean misses were: HISS 0.36 eV (17%), r²SCAN 0.39 eV (18%). At the Si and Ge of a channel, its barriers counted from H₂ in the gas were on average 0.33 eV too low (21%), and its energies to free an H atom 0.48 eV too high (18%). Some of the measured barriers count from H₂ dissolved in the oxide, which could move that first error by 0.1 eV (6%) either way. Those are all in Si, SiGe, SiC or SiO₂, and no other material's, passivant's or step's energy was checked. r²SCAN's anharmonic X–H stretches were on average 2.6% from 12 measured ones, some of them on free surfaces. That failed our check, as it did no better between like cases than predicting no change. Against 10 measured levels of dangling bonds at Si and SiC under SiO₂, HSE06 was 0.58 eV off on average (28% of the gap). That failed our check, as it did no better between like cases than predicting no change. On Si its +1/0 levels were on average 0.31 eV too low (28%), and its 0/−1 levels 0.13 eV too high (12%). On SiC those of a C adatom over a second-layer C, which may not be the measured centre, were 2.01 eV too high (62%). Against 46 measured levels of main-group defects in bulk crystals, placed in the middle of such stacks' channels, HSE06 gave a value for 43, and was 0.13 eV off on average (7% of the gap). That missed our marks, but beat predicting no change between like cases. Against 24 measured levels of transition metals placed likewise, HSE06 was 0.18 eV off on average (13% of the gap). That passed our check. Against 9 measured levels in insulators, which are less surely assigned, HSE06 gave a value for 7, and was 0.54 eV off on average (8% of the insulator's calculated gap), mostly too low. That missed our marks, but beat predicting no change between like cases. Against 36 measured valence offsets at insulators, HSE06 was 0.73 eV off on average (36% of their size), mostly too low. That missed our marks, but beat predicting no change between like cases. HSE06's isotropic hyperfine couplings were a median of 22% from 9 measured ones. That missed our marks, but beat predicting no change between like cases."], "members": [{"member": "a dangling bond on Si, backed by three Si (a centre of the Pb family), at H119, 0.9 Å into the Si from interface 1, Si(001) under Si₄O₅N₂", "note": "The stack was built round an H atom at this site, so a larger passivant may have less room than one that was there as the insulator grew.", "HSE06": 2.42, "HISS": 2.45, "r²SCAN": 2.44}, {"member": "a dangling bond on Si, backed by three Si (a model of the Pb1 centre), at H122, 1.1 Å into the Si from interface 2, Si(001) under Si₄O₅N₂", "note": "The stack was built round an H atom at this site, so a larger passivant may have less room than one that was there as the insulator grew.", "HSE06": 2.9, "HISS": 2.99, "r²SCAN": 2.95}, {"member": "a dangling bond on Si, backed by two N and one O, at H148, 4.1 Å into the amorphous Si₄O₅N₂ from interface 1, Si(001) under Si₄O₅N₂", "note": "The stack was built round an H atom at this site, so a larger passivant may have less room than one that was there as the insulator grew. In HSE06 the passivant isn't only a cap, as it also bonds to other atoms: in charge 0, Si118. Such a charge's energies aren't those of one bond.", "HSE06": 2.77, "HISS": 2.84, "r²SCAN": 2.78}, {"member": "a dangling bond on Si, backed by two N and one O, at H150, 1.9 Å into the amorphous Si₄O₅N₂ from interface 1, Si(001) under Si₄O₅N₂", "note": "At mid-gap HSE06 has the charge +1 when bare, and 0 with the passivant. The stack was built round an H atom at this site, so a larger passivant may have less room than one that was there as the insulator grew.", "HSE06": 4.03, "HISS": 4.14, "r²SCAN": 4.29}], "agreement": {"margin": 0.05, "all methods": {"on_each_member's_sign": {"agree": 4, "disagree": 0}, "on_each_pair's_order": {"agree": 6, "disagree": 0}}, "HISS against HSE06": {"on_each_member's_sign": {"agree": 4, "disagree": 0}, "on_each_pair's_order": {"agree": 6, "disagree": 0}, "mean_difference": 0.075, "mean_absolute_difference_as_percent_of_the_mean_size": 2.5, "mean_absolute_difference_in_changes_between_members_as_percent_of_their_mean_size": 5.2}, "r²SCAN against HSE06": {"on_each_member's_sign": {"agree": 4, "disagree": 0}, "on_each_pair's_order": {"agree": 6, "disagree": 0}, "mean_difference": 0.085, "mean_absolute_difference_as_percent_of_the_mean_size": 2.8, "mean_absolute_difference_in_changes_between_members_as_percent_of_their_mean_size": 15.7}}}, {"quantity": "the energy that passivation takes up, in eV, with atoms exchanged with their elements and the Fermi level at mid-gap in Si", "methods_and_checks": ["Plane-wave PAW DFT, with waves that fade out about a cutoff of 510 eV and end at 561, the one k-point (¼, ¼, ¼) and 0.01 eV of Gaussian smearing. The meta-GGA r²SCAN and the screened hybrid HSE06 each relaxed all the atoms, at a fixed lattice. The learned potential PET-MAD proposed the forms. Each defect is in its lowest held charge, and a group such as OH is whole unless a note says otherwise. A layer's band edges are calculated apart, in the same functional on a k-mesh, and lined up by the potential at its inner atoms. They are the bulk material's, and lack a thin layer's confinement, though a monolayer's are those of the lone sheet. A crystal's have r²SCAN's shift from spin–orbit coupling, which nothing else has, and a glass's lie in the tails of its bands. Against 10 measured activation energies of H₂'s reaction with dangling bonds and of the H's loss, with zero-point terms, HSE06 was 0.35 eV off on average (16% of their size). That missed our marks, but beat predicting no change between like cases. The others' mean misses were: HISS 0.36 eV (17%), r²SCAN 0.39 eV (18%). At the Si and Ge of a channel, its barriers counted from H₂ in the gas were on average 0.33 eV too low (21%), and its energies to free an H atom 0.48 eV too high (18%). Some of the measured barriers count from H₂ dissolved in the oxide, which could move that first error by 0.1 eV (6%) either way. Those are all in Si, SiGe, SiC or SiO₂, and no other material's, passivant's or step's energy was checked. r²SCAN's anharmonic X–H stretches were on average 2.6% from 12 measured ones, some of them on free surfaces. That failed our check, as it did no better between like cases than predicting no change. Against 10 measured levels of dangling bonds at Si and SiC under SiO₂, HSE06 was 0.58 eV off on average (28% of the gap). That failed our check, as it did no better between like cases than predicting no change. On Si its +1/0 levels were on average 0.31 eV too low (28%), and its 0/−1 levels 0.13 eV too high (12%). On SiC those of a C adatom over a second-layer C, which may not be the measured centre, were 2.01 eV too high (62%). Against 46 measured levels of main-group defects in bulk crystals, placed in the middle of such stacks' channels, HSE06 gave a value for 43, and was 0.13 eV off on average (7% of the gap). That missed our marks, but beat predicting no change between like cases. Against 24 measured levels of transition metals placed likewise, HSE06 was 0.18 eV off on average (13% of the gap). That passed our check. Against 9 measured levels in insulators, which are less surely assigned, HSE06 gave a value for 7, and was 0.54 eV off on average (8% of the insulator's calculated gap), mostly too low. That missed our marks, but beat predicting no change between like cases. Against 36 measured valence offsets at insulators, HSE06 was 0.73 eV off on average (36% of their size), mostly too low. That missed our marks, but beat predicting no change between like cases. HSE06's isotropic hyperfine couplings were a median of 22% from 9 measured ones. That missed our marks, but beat predicting no change between like cases."], "members": [{"member": "a dangling bond on Si, backed by three Si (a centre of the Pb family), at H119, 0.9 Å into the Si from interface 1, Si(001) under Si₄O₅N₂", "note": "The stack was built round an H atom at this site, so a larger passivant may have less room than one that was there as the insulator grew.", "HSE06": -0.94, "HISS": -1.09, "r²SCAN": -0.96}, {"member": "a dangling bond on Si, backed by three Si (a model of the Pb1 centre), at H122, 1.1 Å into the Si from interface 2, Si(001) under Si₄O₅N₂", "note": "The stack was built round an H atom at this site, so a larger passivant may have less room than one that was there as the insulator grew.", "HSE06": -1.42, "HISS": -1.64, "r²SCAN": -1.46}, {"member": "a dangling bond on Si, backed by two N and one O, at H148, 4.1 Å into the amorphous Si₄O₅N₂ from interface 1, Si(001) under Si₄O₅N₂", "note": "The stack was built round an H atom at this site, so a larger passivant may have less room than one that was there as the insulator grew. In HSE06 the passivant isn't only a cap, as it also bonds to other atoms: in charge 0, Si118. Such a charge's energies aren't those of one bond.", "HSE06": -1.29, "HISS": -1.49, "r²SCAN": -1.29}, {"member": "a dangling bond on Si, backed by two N and one O, at H150, 1.9 Å into the amorphous Si₄O₅N₂ from interface 1, Si(001) under Si₄O₅N₂", "note": "At mid-gap HSE06 has the charge +1 when bare, and 0 with the passivant. The stack was built round an H atom at this site, so a larger passivant may have less room than one that was there as the insulator grew.", "HSE06": -2.55, "HISS": -2.79, "r²SCAN": -2.81}], "agreement": {"margin": 0.05, "all methods": {"on_each_member's_sign": {"agree": 4, "disagree": 0}, "on_each_pair's_order": {"agree": 6, "disagree": 0}}, "HISS against HSE06": {"on_each_member's_sign": {"agree": 4, "disagree": 0}, "on_each_pair's_order": {"agree": 6, "disagree": 0}, "mean_difference": -0.203, "mean_absolute_difference_as_percent_of_the_mean_size": 13.1, "mean_absolute_difference_in_changes_between_members_as_percent_of_their_mean_size": 5.8}, "r²SCAN against HSE06": {"on_each_member's_sign": {"agree": 4, "disagree": 0}, "on_each_pair's_order": {"agree": 6, "disagree": 0}, "mean_difference": -0.08, "mean_absolute_difference_as_percent_of_the_mean_size": 5.2, "mean_absolute_difference_in_changes_between_members_as_percent_of_their_mean_size": 16.1}}}]}